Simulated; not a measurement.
{"formula": "Cd2OSe", "space_group": "I-42d", "property": "point defect", "of": {"defect": "interstitial H"}, "method": {"name": "HSE06 supercell at one k-point, with the atoms held where r²SCAN left them after a search in PBEsol, and corrected for its size", "program": "VASP 6.6.1, with our DFT code for the band gap and the permittivities, and pydefect 0.10.1 for the correction", "known_error": "Hydrogen's levels were 0.09 eV from measured ones on average in eight semiconductors."}, "notes": ["Only its likeliest places were calculated, so a lower one may have been missed. Only the nearest neighbours are listed, so longer bonds may be left out.", "A shallow level's depth isn't the hybrid's own, since the model takes its mass and permittivity from the study in r²SCAN.", "The remaining notes are on the crystal's structure and ground state.", "The gap of an oxide of Zn, Cd, In or tetravalent Sn in r²SCAN is often half the real one."], "caution": "Some of these results are doubtful; see the notes after them.", "values": {"host_band_gap_eV": 0.84, "stable_charges": [1, 0], "transition_levels": [{"charges": "+1/0", "above_valence_band_eV": 0.84, "below_conduction_band_eV": 0.0, "kind": "shallow donor"}]}, "structure": {"cell": {"a": 5.609, "c": 10.962}, "sites": [["Cd", "8d", 0.1815, 0.25, 0.125], ["O", "4a", 0, 0, 0], ["Se", "4b", 0, 0, 0.5]], "relaxed_in": "r²SCAN", "starting_structure": "a calculated one from the Alexandria database"}, "ground_state": {"method": "r²SCAN", "program": "our DFT code", "energy_above_hull_meV_per_atom": 84, "magnetic_order": "none"}, "notes_on_the_results": {"notes": ["Charges from +1 to −1 were calculated, in a supercell of 48 atoms whose images lie 10.4 Å apart. There, at one mean-value k-point, away from Γ, VASP relaxed ten defect structures with PBEsol, and then, with r²SCAN, the best at each charge that the defect held. A relaxation stops, often at its first step in the second functional, once it is predicted to gain under 4 meV more in the first or 8 meV in the second, and that gain is counted. One that runs out of steps may have up to 50 meV left. The size correction (after Kumagai and Oba) uses a static permittivity of 12.2 to 12.7 by axis, from our DFT code's perturbation theory with r²SCAN. That functional gives this crystal a direct gap of only 0.29 eV, so the permittivity is a rough one, from a coarse k-mesh that avoids the points of high symmetry.", "VASP then ran HSE06 on two of the defect's structures and on the perfect cell, with the atoms held. Those are the states that were stable in r²SCAN or might become so, and the hybrid hasn't tested any other charge. The valence-band top is the perfect cell's highest level, moved by r²SCAN's step from its k-point to the true top, and the gap of 0.8 eV is HSE06's by our DFT code.", "As the Fermi level rises through the gap, the defect's charge goes from +1 to 0. (+1/0) is shallow: no deeper state of its electron was found, and a hydrogen-like model with a calculated band mass of 0.092 free-electron masses binds it by under 0.01 eV. No negative state was found to be stable in the gap.", "Counting from the valence-band top, the study from r²SCAN's energies, in the same gap, has (+1/0) shallow, under 0.01 eV from the conduction-band bottom by a hydrogen-like model.", "At a charge of +1, it has 1 O at 0.97 Å, and one Cd atom has moved 0.9 Å away from it.", "In HSE06 some of the charge is in a band at a charge of 0, so that state is left out.", "These further numbers aren't settled. A state at a charge of 0 isn't counted, since some of the charge is in a band. If it is counted, then by HSE06's own states, at +1 and 0, (+1/0) lies 1.01 eV inside the conduction band. The energy of so spread an electron depends on the cell. At its one k-point, the perfect crystal's lowest empty level lies 1.29 eV above the conduction-band bottom, and the electron gains up to 0.13 eV by exchange with itself."]}, "run_times": {"this_property": ["Our DFT code, r²SCAN single point (8 atoms, 75 k-points): 8 s on 4 vCPUs (Intel Xeon Platinum 8375C).", "Our DFT code, HSE06 single point (8 atoms, 5×5×5 k-mesh): 34 s on 16 vCPUs (AMD EPYC).", "Our DFT code, HSE06 single point with band energies (8 atoms, 5×5×5 k-mesh, bands at 3 k-points): 47 s on 16 vCPUs (AMD EPYC).", "Our DFT code, r²SCAN single point with band energies (8 atoms, 5×5×5 k-mesh, bands at 4 k-points): 7 s on 4 vCPUs (AMD EPYC).", "Our DFT code, r²SCAN DFPT permittivity and Born charges with their ground state (8 atoms, 75 k-points): 7.1 min on 4 vCPUs (Intel Xeon 6975P-C).", "Our DFT code, r²SCAN DFPT Γ-point phonons with their ground state (8 atoms, 75 k-points): 57 min on 4 vCPUs (Intel Xeon Platinum 8375C).", "pydefect, finite-size charge corrections, 11 runs: 2 to 3 s each on 4 vCPUs, summing to 24 s.", "Its runs, timed or not, include those on the perfect crystal, and the semilocal search for the defect's structures."]}}